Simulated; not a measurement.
{"formula": "Y2Pd2In", "space_group": "P4/mbm", "property": "phonon-limited electrical resistivity", "method": {"name": "Harmonic phonons and their coupling to the electrons by linear response in r²SCAN, without spin–orbit coupling, and then the Boltzmann equation, whose result our own script scales to the converged plasma energy", "program": "dft", "known_error": "In our tests it gave 0.35 to 1.6 times the measured resistivities of 37 compounds, and typically 0.85 times."}, "notes": ["The mesh of phonons stands for a supercell 13 Å wide. The electrons' smearing of 0.4 eV, with which the phonons were calculated, can hide a weak charge-density wave. For the sums over the Fermi surface, the phonons and their coupling were interpolated onto a much denser mesh.", "The resistivity that is given without an axis is the inverse of the conductivity's mean over directions, the mean free path is a mean too, and the plasma energy a root mean square."], "caution": "The crystal's structure or ground state is in some doubt; see the notes after the results.", "structure": {"cell": {"a": 7.709, "c": 3.701}, "sites": [["Y", "4g", 0.1746, 0.6746, 0], ["Pd", "4h", 0.3726, 0.8726, 0.5], ["In", "2b", 0, 0, 0.5]], "relaxed_in": "r²SCAN", "starting_structure": "a calculated one from the Materials Project"}, "values": {"resistivity_300K_microohm_cm": 38, "resistivity_by_axis_300K_microohm_cm": {"a": 44, "c": 31}, "resistivity_rise_300K_percent_per_K": 0.35, "resistivity_77K_microohm_cm": 7.8, "resistivity_of_8nm_wire_along_best_of_three_axes_300K_microohm_cm": 39, "current_weighted_mean_free_path_300K_nm": 6.1, "drude_lifetime_300K_fs": 10, "electronic_thermal_conductivity_by_wiedemann_franz_300K_W_per_m_K": 19, "plasma_energy_eV": 3.6, "plasma_energy_by_axis_eV": {"a": 3.1, "c": 4.3}, "root_mean_square_fermi_speed_1e6_m_per_s": 0.45, "states_of_both_spins_at_fermi_level_per_eV_per_atom": 0.52, "electron_phonon_coupling_lambda": null, "transport_electron_phonon_coupling": 0.45, "phonon_energy_below_which_half_of_the_transport_coupling_lies_meV": 10, "phonon_energy_below_which_half_of_the_resistivity_at_77K_lies_meV": 9.7}, "ground_state": {"method": "r²SCAN", "program": "dft", "energy_above_hull_meV_per_atom": 0, "magnetic_order": "none"}, "notes_on_the_results": {"notes": ["In μΩ cm, the resistivity is 1207 times the transport coupling, λ_tr, over the square of the plasma energy in eV, times 0.98 for how fully 300 K excites the phonons, and times 0.92 for the rest: the current favours the states that scatter least, and the bands change within kT of the Fermi level. The rise with temperature and the value at 77 K are by Ziman's formula, which at 77 K lay 10 to 80% above the full Boltzmann equation in our tests.", "The wire is a square one along c, the best of three directions at right angles, whose walls scatter every electron diffusely. Wires in other directions may differ: in our two tests on cubic metals, they gave up to 7% more in NiAl, and about twice as much in ReO₃.", "The mean free path isn't scaled to the converged plasma energy, and its convergence with the mesh for the Fermi surface wasn't checked. With an eighth of the points on the mesh for the Fermi surface, the resistivity comes out 3% higher, and changes by up to 4% along single directions, and the wire's differs by 5%. The full mesh's density of states is within 3% of the converged one. The phonons' own mesh wasn't refined. At q = (0.5, 0, 0) and q = (0.5, 0, 0.5) in the reciprocal axes of the cell that is given, where a distortion would double the primitive cell, the phonons are merely interpolated, so an instability there could be missed.", "λ comes out at 0.41, but isn't among the values, since it isn't shown to be converged with the meshes.", "The calculation of its superconductivity also tried meshes that this one didn't, and came to λ = 0.39.", "The remaining notes are on the crystal's structure and ground state.", "Learned potentials relaxed some other structures of this formula and put them higher, and DFT didn't calculate them, so one may still be lower."]}, "run_times": {"this_property": ["r²SCAN single point, 2 runs (10 atoms): 5 s (54 k-points) and 22 s (400 k-points) on 4 vCPUs (Intel Xeon).", "r²SCAN relaxation (10 atoms, 180 k-points, 4 steps): 13 s on 16 vCPUs (Intel Xeon).", "r²SCAN DFPT electron–phonon coupling with its ground state, Boltzmann resistivity and Eliashberg equations (10 atoms, 216 k-points, 8-point q-mesh, 4,096-point fine k- and q-mesh): 73 min on 60 vCPUs (Intel Xeon).", "Together these used 73 vCPU-hours."]}}